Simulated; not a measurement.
{"formula": "C12H24CdCl6N4O2", "space_group": "P-1", "property": "refractive index and optical absorption", "method": {"name": "r²SCAN+rVV10 by independent particles, moved to HSE06's gap, without excitons, local fields, phonons or spin–orbit coupling", "program": "dft", "known_error": "In our tests on three crystals of molecules or rare-gas atoms the refractive index was 6 to 9% too high, partly because their relaxed cells are denser than the measured ones."}, "notes": ["Local fields, which are strong in a molecule or a molecular ion, would lower the index most along its bonds, and can halve the birefringence, though they hardly changed a carbonate's.", "The onsets rest on HSE06's gap, which is too narrow in such crystals, and leave out excitons, which lower a real edge and so take back much of that error, or reverse it. In our two tests, that gap lay 0.3 and 0.4 eV above the measured edge of absorption.", "Coordinates of k are in the reciprocal axes of the conventional cell.", "The remaining notes are on the crystal's structure and ground state.", "In a crystal of molecules, the gap in r²SCAN+rVV10 was typically 35 to 45% narrower than by G₀W₀ in our tests."], "structure": {"cell": {"a": 7.639, "b": 7.713, "c": 9.593, "alpha": 79.98, "beta": 81.28, "gamma": 66.93}, "sites": [["N", "2i", 0.2709, 0.3537, 0.9524], ["N", "2i", 0.3914, 0.8497, 0.4543], ["H", "2i", 0.0307, 0.0049, 0.6348], ["H", "2i", 0.0688, 0.1832, 0.6372], ["H", "2i", 0.1546, 0.5724, 0.6299], ["H", "2i", 0.1515, 0.3581, 0.9109], ["H", "2i", 0.2163, 0.4464, 0.3951], ["H", "2i", 0.2239, 0.4281, 0.0393], ["H", "2i", 0.2642, 0.9616, 0.4833], ["H", "2i", 0.3147, 0.5913, 0.8363], ["H", "2i", 0.3102, 0.8654, 0.2555], ["H", "2i", 0.3482, 0.2138, 0.9869], ["H", "2i", 0.474, 0.6027, 0.1113], ["H", "2i", 0.5243, 0.172, 0.3463], ["Cd", "1a", 0, 0, 0], ["C", "2i", 0.283, 0.4507, 0.6058], ["C", "2i", 0.3161, 0.3816, 0.4757], ["C", "2i", 0.389, 0.4375, 0.8462], ["C", "2i", 0.4168, 0.3656, 0.7058], ["C", "2i", 0.4201, 0.7885, 0.3273], ["C", "2i", 0.4833, 0.2307, 0.4469], ["O", "2i", 0.0699, 0.1005, 0.5711], ["Cl", "2i", 0.0504, 0.1748, 0.1964], ["Cl", "2i", 0.093, 0.6624, 0.1693], ["Cl", "2i", 0.3535, 0.9232, 0.8946]], "relaxed_in": "r²SCAN+rVV10", "starting_structure": "a measured one from the Crystallography Open Database"}, "values": {"refractive_index_at_long_wavelengths": 1.73, "electronic_permittivity": 3.0, "refractive_index_at_589_nm": 1.77, "refractive_index_at_589_nm_by_polarisation": {"at 32° from b": 1.65, "at 44° from a": 1.8, "at 24° from c": 1.84}, "birefringence_at_long_wavelengths": 0.175, "birefringence_at_589_nm": 0.193, "abbe_number": 31, "onset_of_direct_absorption_at_1_per_μm_eV": 3.89, "onset_above_band_gap_eV": 0.03, "onset_of_direct_absorption_at_10_per_μm_eV": 5.04, "direct_absorption_at_589_nm_per_μm": 0, "efficiency_of_an_ideal_solar_cell_0.5_μm_thick_by_direct_absorption_percent": 0.1}, "ground_state": {"method": "r²SCAN+rVV10", "program": "dft", "energy_above_hull_meV_per_atom": 133, "magnetic_order": "none"}, "notes_on_the_results": {"notes": ["Every transition is moved up by 0.91 eV, which makes the least direct gap 3.89 eV, as in HSE06. That is also its band gap, to within 0.02 eV.", "The transition across r²SCAN+rVV10's least direct gap, at a point near k = (0.2, 0.58, 0.25), is weak: its Kane energy 2|p|²/m is 0.03 eV, as a mean over polarisations. The first transition at that point whose mean Kane energy is 1 eV or more lies 2.08 eV higher.", "Some polarisation reaches 1 per μm at 3.89 eV, and at 4.32 eV all of them do, a spread of 0.44 eV. The first polarisation lies at 39° from c and the last at 33° from b, 89° apart. In between, the strongest absorption falls back to 0.43 per μm, at 4.01 eV.", "Up to 11 eV, the mean ε₂, smoothed by 0.1 eV, has peaks of 3.1 at 6.5 eV and 2.4 at 9.2 eV."]}, "run_times": {"this_property": ["HSE06 single point with band energies (49 atoms, 3×3×3 k-mesh, bands at 9 k-points): 23 s on 32 vCPUs (AMD EPYC).", "r²SCAN+rVV10 single point with independent-particle optics (49 atoms, 48 k-points, 205 bands, k·p interpolation between the k-points): 28 s on 16 vCPUs (AMD EPYC).", "r²SCAN+rVV10 single point with independent-particle optics (49 atoms, 48 k-points, 1 k-point for the optics, 70 empty bands): 30 s on 16 vCPUs (AMD EPYC).", "Together these used 28 vCPU-minutes."]}}